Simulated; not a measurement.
{"formula": "Ti5Pd6Al", "space_group": "Immm", "property": "plasma frequency and Fermi velocity", "method": {"name": "r²SCAN", "program": "The DFT code and BoltzTraP2 26.3.1", "known_error": "In our tests on 28 metals, its plasma frequencies missed the measured ones by 13% in the median and were mostly too high, most of all in the magnets Fe and FeSn, at 1.7 and 2.6 times the measured."}, "notes": ["BoltzTraP2 interpolated the bands from 485 irreducible k-points. The sums over the Fermi surface are at 300 K, without spin–orbit coupling. The plasma frequency is Drude's, unscreened. All electrons are taken to have one mean free path λ, which isn't calculated. Correlations that make electrons heavier are left out.", "These are the figures of the magnetic order that is given, and can change much with that order.", "The remaining notes are on the crystal's structure and ground state.", "r²SCAN can give a metal moments that are too large, or that the real one lacks, and can choose the wrong order."], "caution": "The crystal's structure or ground state is in some doubt; see the notes after the results.", "values": {"plasma_frequency_eV": 2.99, "rms_fermi_velocity_1e5_m_per_s": 2.59, "resistivity_times_mean_free_path_1e-16_ohm_m2": 16.5, "lowest_plasma_frequency_eV": 2.6, "highest_plasma_frequency_eV": 3.25, "resistivity_times_mean_free_path_along_best_axis_1e-16_ohm_m2": 14.0, "resistivity_times_mean_free_path_along_worst_axis_1e-16_ohm_m2": 18.8, "spin_polarisation_of_current_percent": -13}, "structure": {"cell": {"a": 4.132, "b": 7.266, "c": 12.234}, "sites": [["Ti", "2a", 0, 0, 0], ["Ti", "4i", 0, 0, 0.3175], ["Ti", "4j", 0.5, 0, 0.1516], ["Pd", "4h", 0, 0.2186, 0.5], ["Pd", "8l", 0, 0.2665, 0.1667], ["Al", "2d", 0.5, 0, 0.5]], "relaxed_in": "r²SCAN", "starting_structure": "a calculated one from the Alexandria database"}, "ground_state": {"method": "r²SCAN", "program": "dft", "energy_above_hull_meV_per_atom": 13, "magnetic_order": "ferromagnetic", "kind_of_order_is_decided_in_this_method": false}, "notes_on_the_results": {"notes": ["The plasma frequency is 3.25 eV along a, 3.08 along c and 2.60 along b, with a root mean square of 2.99.", "The resistivity times λ is 14.0 × 10⁻¹⁶ Ω m² along a, 17.4 along c and 18.8 along b, with a harmonic mean of 16.5.", "The mean plasma frequency is 1.97 eV for the majority spin and 2.25 eV for the minority spin, which add in squares. In these sums the two spins have 0.54 and 0.24 states per eV and atom, with root-mean-square velocities of 2.06 and 3.50 × 10⁵ m/s. With one relaxation time, the current's spin polarisation is 13%, in favour of the minority spin.", "The remaining notes are on the crystal's structure and ground state.", "The magnetic order is undecided, since the lowest states are too close to rank with confidence."]}, "run_times": {"this_property": ["r²SCAN single point with band energies, 6 runs (12 atoms, 480 k-points, spin-polarised): from 63 s (bands at 77 k-points) to 2.3 min (bands at 320 k-points) on 16 vCPUs (Intel Xeon), summing to 8.8 min.", "BoltzTraP2, band interpolation and Boltzmann transport, 3 runs (12 atoms): from 7 s (17 bands, 77 irreducible k-points) to 11 s (17 bands, 192 irreducible k-points) on 4 vCPUs (Intel Xeon), summing to 27 s.", "Together these used 2.4 vCPU-hours."]}}